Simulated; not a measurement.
{"series": "the core lines of orthorhombic Hf₀.₅Zr₀.₅O₂(100) on amorphous SiO₂ and of stacks of the same bonding, by the share of Zr among Hf and Zr", "what_changes": "the share of Zr among Hf and Zr", "about": "These values are gathered from the members' own records, and the series may have further members that aren't given here. A pair of members is compared in the methods that have both. The methods disagree on it if two put it in opposite orders, each by more than any stated margin, and it's otherwise too close to tell if one is within that margin. Signs are counted likewise. A percentage is null where the mean size is within the margin. Agreement between methods doesn't show that they're right.", "quantities": [{"quantity": "the mean O 1s binding energy from the valence edge of the first layer, in eV, in layer 2", "methods_and_checks": [{"for": ["0% (amorphous SiO₂, in a stack of orthorhombic HfO₂(100) on amorphous SiO₂)"], "about": "XPS binding energies by ΔSCF in VASP 6.6.1, with plane waves to 420 eV and PAW potentials, in the screened hybrid HSE06, the meta-GGA r²SCAN and the GGA PBEsol, each self-consistent. A binding energy is the total energy with one core electron taken from one atom, less the ground state's, with the atoms held. The valence electrons relax about the hole. The hole is spherical and has no spin, and the other core electrons are frozen, so there are no multiplets, spin–orbit splittings, satellites or widths. The structures were relaxed beforehand in our DFT code's HSE06. The runs have the one k-point (¼, ¼, ¼). The electron leaves the cell, and the hole's periodic images are removed by this study's own solution of Komsa and Pasquarello's model, with the layers' calculated optical permittivities. That leaves a lone hole at its nearest interface, with the thick layer on each side going on for ever, and with any layer of under 8.5 Å between them as it is. No layer has free carriers. Each binding energy is calculated as a difference from the same line in a gas, and put on an absolute scale by the measured O 1s at 539.9 eV in H₂O (as given in Huang, J. Chem. Theory Comput., 20, 7990, 2024). A shift uses no measured value. The valence edge of orthorhombic HfO₂ is its bulk's, at the layer's middle in the clean stack, in each functional's own bands, and a crystal's includes spin–orbit coupling. Its distance from this cell's last filled level is our DFT code's, with r²SCAN's for PBEsol. A measurement from the Fermi level is higher by that level's height over the edge. Against measurements, this study's HSE06 values (r²SCAN's at metals) were off on average by 0.32 eV (28.4%) in 55 shifts of atoms at interfaces or defects (with the right sign in 50 of the 51 of 0.3 eV or more), 0.33 eV (12.1%) in 16 shifts between layers (with the right sign in 16 of the 16 of 0.3 eV or more) and 0.42 eV (42% of a typical shift of 1 eV) in 38 lines counted from another element's or from a metal's Fermi level. Our marks are 25% with nine right signs in ten for each of the first two groups, and 0.5 eV for the third. By those, the first misses. Without GeO₂'s values, whose miss led us to change Ge's PAW file, the first group was 0.29 eV (26.6%) off, and the first misses. 49 more measured values have no calculated one. A measured peak's assignment to a bonding is itself often inferred, and some were measured on another shell, as Ga's and Ge's 3d. Of the shifts in the first two groups, O's 12 were 0.50 eV (32.1%) off. As a test of the frozen core, HSE06's shifts between gas molecules were set against all-electron ΔSCF in PySCF: O 1s was, on average over 15 shifts, 0.02 eV (1%) off. Each value is a layer's mean, in one small model, and atoms of one bonding differ by a few tenths of an eV in a glass. The core is frozen but for the hole."}, {"for": ["50% (amorphous SiO₂, in a stack of orthorhombic Hf₀.₅Zr₀.₅O₂(100) on amorphous SiO₂)"], "about": "XPS binding energies by ΔSCF in VASP 6.6.1, with plane waves to 420 eV and PAW potentials, in the screened hybrid HSE06, the meta-GGA r²SCAN and the GGA PBEsol, each self-consistent. A binding energy is the total energy with one core electron taken from one atom, less the ground state's, with the atoms held. The valence electrons relax about the hole. The hole is spherical and has no spin, and the other core electrons are frozen, so there are no multiplets, spin–orbit splittings, satellites or widths. The structures were relaxed beforehand in our DFT code's HSE06. The runs have the one k-point (¼, ¼, ¼). The electron leaves the cell, and the hole's periodic images are removed by this study's own solution of Komsa and Pasquarello's model, with the layers' calculated optical permittivities. That leaves a lone hole at its nearest interface, with the thick layer on each side going on for ever, and with any layer of under 8.5 Å between them as it is. No layer has free carriers. Each binding energy is calculated as a difference from the same line in a gas, and put on an absolute scale by the measured O 1s at 539.9 eV in H₂O (as given in Huang, J. Chem. Theory Comput., 20, 7990, 2024). A shift uses no measured value. The valence edge of orthorhombic Hf₀.₅Zr₀.₅O₂ is its bulk's, at the layer's middle in the clean stack, in each functional's own bands, and a crystal's includes spin–orbit coupling. Its distance from this cell's last filled level is our DFT code's, with r²SCAN's for PBEsol. A measurement from the Fermi level is higher by that level's height over the edge. Against measurements, this study's HSE06 values (r²SCAN's at metals) were off on average by 0.32 eV (28.4%) in 55 shifts of atoms at interfaces or defects (with the right sign in 50 of the 51 of 0.3 eV or more), 0.33 eV (12.1%) in 16 shifts between layers (with the right sign in 16 of the 16 of 0.3 eV or more) and 0.42 eV (42% of a typical shift of 1 eV) in 38 lines counted from another element's or from a metal's Fermi level. Our marks are 25% with nine right signs in ten for each of the first two groups, and 0.5 eV for the third. By those, the first misses. Without GeO₂'s values, whose miss led us to change Ge's PAW file, the first group was 0.29 eV (26.6%) off, and the first misses. 49 more measured values have no calculated one. A measured peak's assignment to a bonding is itself often inferred, and some were measured on another shell, as Ga's and Ge's 3d. Of the shifts in the first two groups, O's 12 were 0.50 eV (32.1%) off. As a test of the frozen core, HSE06's shifts between gas molecules were set against all-electron ΔSCF in PySCF: O 1s was, on average over 15 shifts, 0.02 eV (1%) off. Each value is a layer's mean, in one small model, and atoms of one bonding differ by a few tenths of an eV in a glass. The core is frozen but for the hole."}], "members": [{"member": "0% (amorphous SiO₂, in a stack of orthorhombic HfO₂(100) on amorphous SiO₂)", "note": "In our DFT code's HSE06 its barrier for holes from orthorhombic HfO₂ into amorphous SiO₂, as a mean over its interfaces, is 0.52 eV (52%) under the median of 2 laboratories' measurements.", "HSE06": 529.12, "r²SCAN": 529.94, "PBEsol": 530.27}, {"member": "50% (amorphous SiO₂, in a stack of orthorhombic Hf₀.₅Zr₀.₅O₂(100) on amorphous SiO₂)", "HSE06": 529.13, "r²SCAN": 529.92, "PBEsol": 530.24}], "agreement": {"margin": 0.1, "all methods": {"on_each_member's_sign": {"agree": 2, "disagree": 0}, "on_each_pair's_order": {"agree": 0, "disagree": 0, "too_close_to_tell": 1}}, "r²SCAN against HSE06": {"on_each_member's_sign": {"agree": 2, "disagree": 0}, "on_each_pair's_order": {"agree": 0, "disagree": 0, "too_close_to_tell": 1}, "mean_difference": 0.805, "mean_absolute_difference_as_percent_of_the_mean_size": 0.2, "mean_absolute_difference_in_changes_between_members_as_percent_of_their_mean_size": null}, "PBEsol against HSE06": {"on_each_member's_sign": {"agree": 2, "disagree": 0}, "on_each_pair's_order": {"agree": 0, "disagree": 0, "too_close_to_tell": 1}, "mean_difference": 1.13, "mean_absolute_difference_as_percent_of_the_mean_size": 0.2, "mean_absolute_difference_in_changes_between_members_as_percent_of_their_mean_size": null}}}, {"quantity": "the mean Si 2p binding energy from the valence edge of the first layer, in eV, in layer 2", "methods_and_checks": [{"for": ["0% (amorphous SiO₂, in a stack of orthorhombic HfO₂(100) on amorphous SiO₂)"], "about": "XPS binding energies by ΔSCF in VASP 6.6.1, with plane waves to 420 eV and PAW potentials, in the screened hybrid HSE06, the meta-GGA r²SCAN and the GGA PBEsol, each self-consistent. A binding energy is the total energy with one core electron taken from one atom, less the ground state's, with the atoms held. The valence electrons relax about the hole. The hole is spherical and has no spin, and the other core electrons are frozen, so there are no multiplets, spin–orbit splittings, satellites or widths. The structures were relaxed beforehand in our DFT code's HSE06. The runs have the one k-point (¼, ¼, ¼). The electron leaves the cell, and the hole's periodic images are removed by this study's own solution of Komsa and Pasquarello's model, with the layers' calculated optical permittivities. That leaves a lone hole at its nearest interface, with the thick layer on each side going on for ever, and with any layer of under 8.5 Å between them as it is. No layer has free carriers. Each binding energy is calculated as a difference from the same line in a gas, and put on an absolute scale by the measured Si 2p at 107.3 eV in SiH₄ (as given in Ozaki, arXiv:1607.05544, 2016). A shift uses no measured value. The valence edge of orthorhombic HfO₂ is its bulk's, at the layer's middle in the clean stack, in each functional's own bands, and a crystal's includes spin–orbit coupling. Its distance from this cell's last filled level is our DFT code's, with r²SCAN's for PBEsol. A measurement from the Fermi level is higher by that level's height over the edge. Against measurements, this study's HSE06 values (r²SCAN's at metals) were off on average by 0.32 eV (28.4%) in 55 shifts of atoms at interfaces or defects (with the right sign in 50 of the 51 of 0.3 eV or more), 0.33 eV (12.1%) in 16 shifts between layers (with the right sign in 16 of the 16 of 0.3 eV or more) and 0.42 eV (42% of a typical shift of 1 eV) in 38 lines counted from another element's or from a metal's Fermi level. Our marks are 25% with nine right signs in ten for each of the first two groups, and 0.5 eV for the third. By those, the first misses. Without GeO₂'s values, whose miss led us to change Ge's PAW file, the first group was 0.29 eV (26.6%) off, and the first misses. 49 more measured values have no calculated one. A measured peak's assignment to a bonding is itself often inferred, and some were measured on another shell, as Ga's and Ge's 3d. Of the shifts in the first two groups, Si's 36 were 0.20 eV (10.8%) off. As a test of the frozen core, HSE06's shifts between gas molecules were set against all-electron ΔSCF in PySCF: Si 2p was, on average over 5 shifts, 0.26 eV (12%) too large. Each value is a layer's mean, in one small model, and atoms of one bonding differ by a few tenths of an eV in a glass. The core is frozen but for the hole."}, {"for": ["50% (amorphous SiO₂, in a stack of orthorhombic Hf₀.₅Zr₀.₅O₂(100) on amorphous SiO₂)"], "about": "XPS binding energies by ΔSCF in VASP 6.6.1, with plane waves to 420 eV and PAW potentials, in the screened hybrid HSE06, the meta-GGA r²SCAN and the GGA PBEsol, each self-consistent. A binding energy is the total energy with one core electron taken from one atom, less the ground state's, with the atoms held. The valence electrons relax about the hole. The hole is spherical and has no spin, and the other core electrons are frozen, so there are no multiplets, spin–orbit splittings, satellites or widths. The structures were relaxed beforehand in our DFT code's HSE06. The runs have the one k-point (¼, ¼, ¼). The electron leaves the cell, and the hole's periodic images are removed by this study's own solution of Komsa and Pasquarello's model, with the layers' calculated optical permittivities. That leaves a lone hole at its nearest interface, with the thick layer on each side going on for ever, and with any layer of under 8.5 Å between them as it is. No layer has free carriers. Each binding energy is calculated as a difference from the same line in a gas, and put on an absolute scale by the measured Si 2p at 107.3 eV in SiH₄ (as given in Ozaki, arXiv:1607.05544, 2016). A shift uses no measured value. The valence edge of orthorhombic Hf₀.₅Zr₀.₅O₂ is its bulk's, at the layer's middle in the clean stack, in each functional's own bands, and a crystal's includes spin–orbit coupling. Its distance from this cell's last filled level is our DFT code's, with r²SCAN's for PBEsol. A measurement from the Fermi level is higher by that level's height over the edge. Against measurements, this study's HSE06 values (r²SCAN's at metals) were off on average by 0.32 eV (28.4%) in 55 shifts of atoms at interfaces or defects (with the right sign in 50 of the 51 of 0.3 eV or more), 0.33 eV (12.1%) in 16 shifts between layers (with the right sign in 16 of the 16 of 0.3 eV or more) and 0.42 eV (42% of a typical shift of 1 eV) in 38 lines counted from another element's or from a metal's Fermi level. Our marks are 25% with nine right signs in ten for each of the first two groups, and 0.5 eV for the third. By those, the first misses. Without GeO₂'s values, whose miss led us to change Ge's PAW file, the first group was 0.29 eV (26.6%) off, and the first misses. 49 more measured values have no calculated one. A measured peak's assignment to a bonding is itself often inferred, and some were measured on another shell, as Ga's and Ge's 3d. Of the shifts in the first two groups, Si's 36 were 0.20 eV (10.8%) off. As a test of the frozen core, HSE06's shifts between gas molecules were set against all-electron ΔSCF in PySCF: Si 2p was, on average over 5 shifts, 0.26 eV (12%) too large. Each value is a layer's mean, in one small model, and atoms of one bonding differ by a few tenths of an eV in a glass. The core is frozen but for the hole."}], "members": [{"member": "0% (amorphous SiO₂, in a stack of orthorhombic HfO₂(100) on amorphous SiO₂)", "note": "In our DFT code's HSE06 its barrier for holes from orthorhombic HfO₂ into amorphous SiO₂, as a mean over its interfaces, is 0.52 eV (52%) under the median of 2 laboratories' measurements.", "HSE06": 100.07, "r²SCAN": 100.82, "PBEsol": 100.92}, {"member": "50% (amorphous SiO₂, in a stack of orthorhombic Hf₀.₅Zr₀.₅O₂(100) on amorphous SiO₂)", "HSE06": 100.08, "r²SCAN": 100.8, "PBEsol": 100.9}], "agreement": {"margin": 0.1, "all methods": {"on_each_member's_sign": {"agree": 2, "disagree": 0}, "on_each_pair's_order": {"agree": 0, "disagree": 0, "too_close_to_tell": 1}}, "r²SCAN against HSE06": {"on_each_member's_sign": {"agree": 2, "disagree": 0}, "on_each_pair's_order": {"agree": 0, "disagree": 0, "too_close_to_tell": 1}, "mean_difference": 0.735, "mean_absolute_difference_as_percent_of_the_mean_size": 0.7, "mean_absolute_difference_in_changes_between_members_as_percent_of_their_mean_size": null}, "PBEsol against HSE06": {"on_each_member's_sign": {"agree": 2, "disagree": 0}, "on_each_pair's_order": {"agree": 0, "disagree": 0, "too_close_to_tell": 1}, "mean_difference": 0.835, "mean_absolute_difference_as_percent_of_the_mean_size": 0.8, "mean_absolute_difference_in_changes_between_members_as_percent_of_their_mean_size": null}}}, {"quantity": "the mean Hf 4f binding energy from the valence edge of the first layer, less that of gaseous HfF₄ from the vacuum, in eV, in layer 1", "methods_and_checks": [{"for": ["0% (orthorhombic HfO₂, in a stack of orthorhombic HfO₂(100) on amorphous SiO₂)"], "about": "XPS binding energies by ΔSCF in VASP 6.6.1, with plane waves to 420 eV and PAW potentials, in the screened hybrid HSE06, the meta-GGA r²SCAN and the GGA PBEsol, each self-consistent. A binding energy is the total energy with one core electron taken from one atom, less the ground state's, with the atoms held. The valence electrons relax about the hole. The hole is spherical and has no spin, and the other core electrons are frozen, so there are no multiplets, spin–orbit splittings, satellites or widths. The structures were relaxed beforehand in our DFT code's HSE06. The runs have the one k-point (¼, ¼, ¼). The electron leaves the cell, and the hole's periodic images are removed by this study's own solution of Komsa and Pasquarello's model, with the layers' calculated optical permittivities. That leaves a lone hole at its nearest interface, with the thick layer on each side going on for ever, and with any layer of under 8.5 Å between them as it is. No layer has free carriers. Each binding energy is calculated as a difference from the same line in a gas. A shift uses no measured value. The valence edge of orthorhombic HfO₂ is its bulk's, at the layer's middle in the clean stack, in each functional's own bands, and a crystal's includes spin–orbit coupling. Its distance from this cell's last filled level is our DFT code's, with r²SCAN's for PBEsol. A measurement from the Fermi level is higher by that level's height over the edge. Against measurements, this study's HSE06 values (r²SCAN's at metals) were off on average by 0.32 eV (28.4%) in 55 shifts of atoms at interfaces or defects (with the right sign in 50 of the 51 of 0.3 eV or more), 0.33 eV (12.1%) in 16 shifts between layers (with the right sign in 16 of the 16 of 0.3 eV or more) and 0.42 eV (42% of a typical shift of 1 eV) in 38 lines counted from another element's or from a metal's Fermi level. Our marks are 25% with nine right signs in ten for each of the first two groups, and 0.5 eV for the third. By those, the first misses. Without GeO₂'s values, whose miss led us to change Ge's PAW file, the first group was 0.29 eV (26.6%) off, and the first misses. 49 more measured values have no calculated one. A measured peak's assignment to a bonding is itself often inferred, and some were measured on another shell, as Ga's and Ge's 3d. As a test of the frozen core, HSE06's shifts between gas molecules were set against all-electron ΔSCF in PySCF: Hf 4f was, on average over 3 shifts, 0.29 eV (21%) too large. Each value is a layer's mean, in one small model, and atoms of one bonding differ by a few tenths of an eV in a glass. The core is frozen but for the hole."}, {"for": ["50% (orthorhombic Hf₀.₅Zr₀.₅O₂, in a stack of orthorhombic Hf₀.₅Zr₀.₅O₂(100) on amorphous SiO₂)"], "about": "XPS binding energies by ΔSCF in VASP 6.6.1, with plane waves to 420 eV and PAW potentials, in the screened hybrid HSE06, the meta-GGA r²SCAN and the GGA PBEsol, each self-consistent. A binding energy is the total energy with one core electron taken from one atom, less the ground state's, with the atoms held. The valence electrons relax about the hole. The hole is spherical and has no spin, and the other core electrons are frozen, so there are no multiplets, spin–orbit splittings, satellites or widths. The structures were relaxed beforehand in our DFT code's HSE06. The runs have the one k-point (¼, ¼, ¼). The electron leaves the cell, and the hole's periodic images are removed by this study's own solution of Komsa and Pasquarello's model, with the layers' calculated optical permittivities. That leaves a lone hole at its nearest interface, with the thick layer on each side going on for ever, and with any layer of under 8.5 Å between them as it is. No layer has free carriers. Each binding energy is calculated as a difference from the same line in a gas. A shift uses no measured value. The valence edge of orthorhombic Hf₀.₅Zr₀.₅O₂ is its bulk's, at the layer's middle in the clean stack, in each functional's own bands, and a crystal's includes spin–orbit coupling. Its distance from this cell's last filled level is our DFT code's, with r²SCAN's for PBEsol. A measurement from the Fermi level is higher by that level's height over the edge. Against measurements, this study's HSE06 values (r²SCAN's at metals) were off on average by 0.32 eV (28.4%) in 55 shifts of atoms at interfaces or defects (with the right sign in 50 of the 51 of 0.3 eV or more), 0.33 eV (12.1%) in 16 shifts between layers (with the right sign in 16 of the 16 of 0.3 eV or more) and 0.42 eV (42% of a typical shift of 1 eV) in 38 lines counted from another element's or from a metal's Fermi level. Our marks are 25% with nine right signs in ten for each of the first two groups, and 0.5 eV for the third. By those, the first misses. Without GeO₂'s values, whose miss led us to change Ge's PAW file, the first group was 0.29 eV (26.6%) off, and the first misses. 49 more measured values have no calculated one. A measured peak's assignment to a bonding is itself often inferred, and some were measured on another shell, as Ga's and Ge's 3d. As a test of the frozen core, HSE06's shifts between gas molecules were set against all-electron ΔSCF in PySCF: Hf 4f was, on average over 3 shifts, 0.29 eV (21%) too large. Each value is a layer's mean, in one small model, and atoms of one bonding differ by a few tenths of an eV in a glass. The core is frozen but for the hole."}], "members": [{"member": "0% (orthorhombic HfO₂, in a stack of orthorhombic HfO₂(100) on amorphous SiO₂)", "note": "In our DFT code's HSE06 its barrier for holes from orthorhombic HfO₂ into amorphous SiO₂, as a mean over its interfaces, is 0.52 eV (52%) under the median of 2 laboratories' measurements.", "HSE06": -11.65, "r²SCAN": -10.83, "PBEsol": -10.56}, {"member": "50% (orthorhombic Hf₀.₅Zr₀.₅O₂, in a stack of orthorhombic Hf₀.₅Zr₀.₅O₂(100) on amorphous SiO₂)", "HSE06": -11.66, "r²SCAN": -10.88, "PBEsol": -10.62}], "agreement": {"margin": 0.1, "all methods": {"on_each_member's_sign": {"agree": 2, "disagree": 0}, "on_each_pair's_order": {"agree": 0, "disagree": 0, "too_close_to_tell": 1}}, "r²SCAN against HSE06": {"on_each_member's_sign": {"agree": 2, "disagree": 0}, "on_each_pair's_order": {"agree": 0, "disagree": 0, "too_close_to_tell": 1}, "mean_difference": 0.8, "mean_absolute_difference_as_percent_of_the_mean_size": 6.9, "mean_absolute_difference_in_changes_between_members_as_percent_of_their_mean_size": null}, "PBEsol against HSE06": {"on_each_member's_sign": {"agree": 2, "disagree": 0}, "on_each_pair's_order": {"agree": 0, "disagree": 0, "too_close_to_tell": 1}, "mean_difference": 1.07, "mean_absolute_difference_as_percent_of_the_mean_size": 9.1, "mean_absolute_difference_in_changes_between_members_as_percent_of_their_mean_size": null}}}, {"quantity": "the mean O 1s binding energy from the valence edge of the first layer, in eV, in layer 1", "methods_and_checks": [{"for": ["0% (orthorhombic HfO₂, in a stack of orthorhombic HfO₂(100) on amorphous SiO₂)"], "about": "XPS binding energies by ΔSCF in VASP 6.6.1, with plane waves to 420 eV and PAW potentials, in the screened hybrid HSE06, the meta-GGA r²SCAN and the GGA PBEsol, each self-consistent. A binding energy is the total energy with one core electron taken from one atom, less the ground state's, with the atoms held. The valence electrons relax about the hole. The hole is spherical and has no spin, and the other core electrons are frozen, so there are no multiplets, spin–orbit splittings, satellites or widths. The structures were relaxed beforehand in our DFT code's HSE06. The runs have the one k-point (¼, ¼, ¼). The electron leaves the cell, and the hole's periodic images are removed by this study's own solution of Komsa and Pasquarello's model, with the layers' calculated optical permittivities. That leaves a lone hole at its nearest interface, with the thick layer on each side going on for ever, and with any layer of under 8.5 Å between them as it is. No layer has free carriers. Each binding energy is calculated as a difference from the same line in a gas, and put on an absolute scale by the measured O 1s at 539.9 eV in H₂O (as given in Huang, J. Chem. Theory Comput., 20, 7990, 2024). A shift uses no measured value. The valence edge of orthorhombic HfO₂ is its bulk's, at the layer's middle in the clean stack, in each functional's own bands, and a crystal's includes spin–orbit coupling. Its distance from this cell's last filled level is our DFT code's, with r²SCAN's for PBEsol. A measurement from the Fermi level is higher by that level's height over the edge. Against measurements, this study's HSE06 values (r²SCAN's at metals) were off on average by 0.32 eV (28.4%) in 55 shifts of atoms at interfaces or defects (with the right sign in 50 of the 51 of 0.3 eV or more), 0.33 eV (12.1%) in 16 shifts between layers (with the right sign in 16 of the 16 of 0.3 eV or more) and 0.42 eV (42% of a typical shift of 1 eV) in 38 lines counted from another element's or from a metal's Fermi level. Our marks are 25% with nine right signs in ten for each of the first two groups, and 0.5 eV for the third. By those, the first misses. Without GeO₂'s values, whose miss led us to change Ge's PAW file, the first group was 0.29 eV (26.6%) off, and the first misses. 49 more measured values have no calculated one. A measured peak's assignment to a bonding is itself often inferred, and some were measured on another shell, as Ga's and Ge's 3d. Of the shifts in the first two groups, O's 12 were 0.50 eV (32.1%) off. As a test of the frozen core, HSE06's shifts between gas molecules were set against all-electron ΔSCF in PySCF: O 1s was, on average over 15 shifts, 0.02 eV (1%) off. Each value is a layer's mean, in one small model, and atoms of one bonding differ by a few tenths of an eV in a glass. The core is frozen but for the hole."}, {"for": ["50% (orthorhombic Hf₀.₅Zr₀.₅O₂, in a stack of orthorhombic Hf₀.₅Zr₀.₅O₂(100) on amorphous SiO₂)"], "about": "XPS binding energies by ΔSCF in VASP 6.6.1, with plane waves to 420 eV and PAW potentials, in the screened hybrid HSE06, the meta-GGA r²SCAN and the GGA PBEsol, each self-consistent. A binding energy is the total energy with one core electron taken from one atom, less the ground state's, with the atoms held. The valence electrons relax about the hole. The hole is spherical and has no spin, and the other core electrons are frozen, so there are no multiplets, spin–orbit splittings, satellites or widths. The structures were relaxed beforehand in our DFT code's HSE06. The runs have the one k-point (¼, ¼, ¼). The electron leaves the cell, and the hole's periodic images are removed by this study's own solution of Komsa and Pasquarello's model, with the layers' calculated optical permittivities. That leaves a lone hole at its nearest interface, with the thick layer on each side going on for ever, and with any layer of under 8.5 Å between them as it is. No layer has free carriers. Each binding energy is calculated as a difference from the same line in a gas, and put on an absolute scale by the measured O 1s at 539.9 eV in H₂O (as given in Huang, J. Chem. Theory Comput., 20, 7990, 2024). A shift uses no measured value. The valence edge of orthorhombic Hf₀.₅Zr₀.₅O₂ is its bulk's, at the layer's middle in the clean stack, in each functional's own bands, and a crystal's includes spin–orbit coupling. Its distance from this cell's last filled level is our DFT code's, with r²SCAN's for PBEsol. A measurement from the Fermi level is higher by that level's height over the edge. Against measurements, this study's HSE06 values (r²SCAN's at metals) were off on average by 0.32 eV (28.4%) in 55 shifts of atoms at interfaces or defects (with the right sign in 50 of the 51 of 0.3 eV or more), 0.33 eV (12.1%) in 16 shifts between layers (with the right sign in 16 of the 16 of 0.3 eV or more) and 0.42 eV (42% of a typical shift of 1 eV) in 38 lines counted from another element's or from a metal's Fermi level. Our marks are 25% with nine right signs in ten for each of the first two groups, and 0.5 eV for the third. By those, the first misses. Without GeO₂'s values, whose miss led us to change Ge's PAW file, the first group was 0.29 eV (26.6%) off, and the first misses. 49 more measured values have no calculated one. A measured peak's assignment to a bonding is itself often inferred, and some were measured on another shell, as Ga's and Ge's 3d. Of the shifts in the first two groups, O's 12 were 0.50 eV (32.1%) off. As a test of the frozen core, HSE06's shifts between gas molecules were set against all-electron ΔSCF in PySCF: O 1s was, on average over 15 shifts, 0.02 eV (1%) off. Each value is a layer's mean, in one small model, and atoms of one bonding differ by a few tenths of an eV in a glass. The core is frozen but for the hole."}], "members": [{"member": "0% (orthorhombic HfO₂, in a stack of orthorhombic HfO₂(100) on amorphous SiO₂)", "note": "In our DFT code's HSE06 its barrier for holes from orthorhombic HfO₂ into amorphous SiO₂, as a mean over its interfaces, is 0.52 eV (52%) under the median of 2 laboratories' measurements.", "HSE06": 527.34, "r²SCAN": 528.09, "PBEsol": 528.5}, {"member": "50% (orthorhombic Hf₀.₅Zr₀.₅O₂, in a stack of orthorhombic Hf₀.₅Zr₀.₅O₂(100) on amorphous SiO₂)", "HSE06": 527.29, "r²SCAN": 527.99, "PBEsol": 528.4}], "agreement": {"margin": 0.1, "all methods": {"on_each_member's_sign": {"agree": 2, "disagree": 0}, "on_each_pair's_order": {"agree": 0, "disagree": 0, "too_close_to_tell": 1}}, "r²SCAN against HSE06": {"on_each_member's_sign": {"agree": 2, "disagree": 0}, "on_each_pair's_order": {"agree": 0, "disagree": 0, "too_close_to_tell": 1}, "mean_difference": 0.725, "mean_absolute_difference_as_percent_of_the_mean_size": 0.1, "mean_absolute_difference_in_changes_between_members_as_percent_of_their_mean_size": null}, "PBEsol against HSE06": {"on_each_member's_sign": {"agree": 2, "disagree": 0}, "on_each_pair's_order": {"agree": 0, "disagree": 0, "too_close_to_tell": 1}, "mean_difference": 1.13, "mean_absolute_difference_as_percent_of_the_mean_size": 0.2, "mean_absolute_difference_in_changes_between_members_as_percent_of_their_mean_size": null}}}]}